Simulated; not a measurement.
{"formula": "Ba2CeTcO6", "space_group": "Fm-3m", "property": "effective masses", "method": {"name": "r²SCAN without spin–orbit coupling or phonons, as the bare bands' conductivity masses, averaged over each edge's carriers at 300 K", "program": "The DFT code and BoltzTraP2 26.3.1"}, "notes": ["The distance to the next band is the least at one k-point, among the states within 0.1 eV of the edge.", "The masses are averaged over magnetic domains.", "The moments are held in their order, which a real crystal may have lost at 300 K. Another order, even of nearly the same energy, can halve or double a heavy mass.", "Values are capped at 50 mₑ. A heavier mass is only rough, and the interpolation's noise can make it far too light.", "The remaining notes are on the crystal's structure and ground state.", "r²SCAN can choose the wrong magnetic order, or give one to a crystal that really has none."], "caution": "Some of these results are doubtful; see the notes after them.", "structure": {"cell": {"a": 8.473}, "sites": [["Ba", "8c", 0.25, 0.25, 0.25], ["Ce", "4a", 0, 0, 0], ["Tc", "4b", 0.5, 0.5, 0.5], ["O", "24e", 0.2628, 0, 0]], "relaxed_in": "r²SCAN", "starting_structure": "a calculated one from the Alexandria database"}, "values": {"electron_mass_mₑ": "over 50", "electron_density_of_states_mass_mₑ": "over 50", "distance_to_the_next_conduction_band_of_its_spin_eV": 0.01, "hole_mass_mₑ": 1.5, "hole_density_of_states_mass_mₑ": 2.5, "effective_density_of_valence_states_at_300_K_per_cm3": 1e+20, "distance_to_the_next_valence_band_of_its_spin_eV": 0.4}, "ground_state": {"method": "r²SCAN", "program": "dft", "energy_above_hull_meV_per_atom": 0, "magnetic_order": "antiferromagnetic"}, "notes_on_the_results": {"notes": ["Electrons: 750 mₑ in all directions. Their density-of-states mass, with all bands and valleys, is 50 mₑ. At the edge's own wavevector, the next band of its spin lies 0.01 eV higher. Among the states within 0.1 eV of the edge, that vertical distance is no smaller.", "HSE06 puts a band edge in another valley, so the masses may differ from these.", "The gap of these bands, 0.90 eV, is well under HSE06's, 2.34, so their edges may be other states than the real ones, or have other shapes.", "The conduction band may be cerium's 4f, which r²SCAN misplaces.", "The magnetic cell is twice as large as the crystal's primitive cell. That folds the bands, so the next band can be the same one, brought from another wavevector.", "The remaining notes are on the crystal's structure and ground state.", "Without a U, the gap in r²SCAN of a compound with moments on an open d shell can be several times too narrow."], "on_the_method": {"known_error": "We have no test on magnets or on bands as narrow as its electrons', whose masses depend strongly on the functional, and whose real carriers often hop as small polarons."}}, "run_times": {"this_property": ["r²SCAN single point with band energies, 5 runs (20 atoms, 150 k-points, spin-polarised): from 24 s (bands at 30 k-points) to 59 s (bands at 320 k-points) on 16 vCPUs (AMD EPYC), summing to 3.3 min.", "BoltzTraP2, band interpolation and Boltzmann transport (20 atoms, 30 bands, 289 irreducible k-points): 8 s on 4 vCPUs (AMD EPYC).", "Together these used 54 vCPU-minutes."]}}